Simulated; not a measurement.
{"title": "A matched pair for the selective deposition of HfO₂: Hf(NMe₂)₄, with BuPO₃H₂ as the inhibitor, on oxidised Mo and on HfO₂", "precursor": "Hf(NMe₂)₄ [tetrakis(dimethylamido)hafnium]", "inhibitor": "BuPO₃H₂ [butylphosphonic acid]", "co-reactant": "H₂O [water]", "series": ["Selective deposition: Hf(NMe₂)₄ [tetrakis(dimethylamido)hafnium], after BuPO₃H₂ [butylphosphonic acid], on two surfaces. The first is each member in turn, and the second is amorphous HfO₂ with 6.7 OH per nm²", "Selective deposition: Hf(NMe₂)₄ [tetrakis(dimethylamido)hafnium], after each inhibitor, on two surfaces. The first is amorphous MoO₃ with 4.1 OH per nm² (a model of molybdenum's native oxide), and the second is amorphous HfO₂ with 6.7 OH per nm²"], "method": "Plane-wave PAW DFT, on periodic slabs. Learned potentials quenched any glass and proposed the poses and paths, and r²SCAN+rVV10 refined the lowest, so it gives the structures, bond lengths and charges. The other functionals' energies are single points on those structures, with hybrids only where the slab has a gap. A lower pose or path may exist, and only a few sorts of first reaction were searched. On a layer those were up to three sorts at what is left of the surface, and one attack on the inhibitor.", "known_errors": "Such calculations failed our test of whether they predict a measured selectivity. A kinetic rule, which we fixed beforehand, turned their energies into a call of growth on one surface, on the other, or with no selectivity. It was right for 22 of 50 published cases (44%), where always saying “no selectivity” is right for 25. Of the 25 selective cases it got 6 and had 3 backwards, and it called 9 of the other 25 selective. Where all the functionals agreed it was right for 19 of 38. On 24 further cases it got 11, as does that same guess. This tests the slabs, the energies and that rule together, and says nothing of any one energy's accuracy. The simpler comparisons of rates that are given here weren't tested themselves, and neither they nor the methods' agreement should be read as a forecast of whether or where a film grows. Each surface is one small, ideal patch, which is taken to stay as it is. A rate is that of the most reactive site that was found, however scarce, so a face with few such sites can seem as reactive as one with many. Steps, grain boundaries, dirt, later reactions, the precursor's decomposition in the gas and the growth of nuclei are left out, so a ratio of first steps' rates isn't a film's selectivity. This method's transition states missed our check against measurements: r²SCAN+rVV10 put 18 of 19, mostly of small molecules on silicon and metals, lower against the gas than experiments do, and was off by 0.38 eV on average (76% of their mean size, or 3.7 decades in a rate at 250 °C), and rev-vdW-DF2 by 0.30 eV (59%). A second check judged r²SCAN+rVV10's mean errors by pass marks that we fixed beforehand. Its measurements are mostly of small molecules, and its desorptions mostly of weakly bound ones, near 200 K. The 55 free-energy barriers to desorption from metals were 22% off, mostly too high, which passes, but is no better than guessing one value for all (rev-vdW-DF2 was 30% off, mostly too low, and misses). Without Au and Ag r²SCAN+rVV10's error is 32%, which would miss. The 31 on bare oxides and graphite were 18% off, which passes (rev-vdW-DF2 was 29% off, and misses). The 20 prefactors of desorption were 1.5 decades off, mostly too high, which only just passes, but is no better than guessing one value for all. The 16 free-energy barriers to a first reaction on metals were 26% off, mostly too low, which misses (rev-vdW-DF2 was 26% off, mostly too low, and misses). The 14 free-energy barriers to a layer's decomposition on metals were 51% off, mostly too high, which misses, and is no better than guessing one value for all (rev-vdW-DF2 was 50% off, and misses). The worst was four times too high, in a perfect layer that left its fragments no free site, and 3 more layers gave no value. The 10 chances that a precursor reacts at a collision were 4.2 decades off, too high in 8, which misses, and is no better than guessing one value for all (rev-vdW-DF2 was 4.0 decades off, too high in 8, and misses). About half of those references are our estimates from the dose that saturates a face, whereas the calculation is for its best site. The 12 chances that H₂ or CH₄ reacts at a collision with a metal were 1.6 decades off, too high in 12, which passes (rev-vdW-DF2 was 1.0 decades off, too high in 10, and passes). The 43 full layers' densities were 27% off, which misses. On metals the outcome was right for 42 of 43 molecules that react on heating, and 18 of 27 that leave whole, which misses. Another 5 of its slowest cases hadn't ended. No rate was checked for a precursor of Mo, Ru or Hf, on a native oxide, or for any precursor on a layer.", "definitions": "Energies are electronic ones, in eV, with no zero-point term. A binding energy, a top and a reaction energy count from the surface and the molecule apart, and are negative where they lie lower. A reaction's top is its highest saddle, or what stands in for one, and its products may lie higher still. Its barrier is that top above the whole molecule's bound state, as it's given. No barrier was searched between that state and the gas or a path's start, so the desorption barrier is taken as the binding's size. A reaction's values are those of the site where its path was followed, and its product may lie lower at another. A table of the fastest reaction's rates takes each method's own fastest at each temperature. But on a layer each reaction's way in from the gas was followed too, and gives the top where it's the harder step. A layer's loss counts from the intact layer, with any co-reactant apart. It's that of one of the better-held molecules, so a weaker one may go sooner, and the last ones later. A method that has no value for it is given r²SCAN+rVV10's in the fates. Those and the uptakes are a freshly dosed layer's, before any co-reactant. A star marks what is bound to the surface, and ·H a molecule or ligand that has taken up a hydrogen.", "rates": {"about": "Rates are by transition-state theory, from each named method's energies on r²SCAN+rVV10's structures, with a value for each temperature. The spread is the range of the methods' logarithms. rev-vdW-DF2 and optB88-vdW are close kin, so their agreement shows little. Gases are ideal, with their translation, rigid rotation, symmetry number and spin. Calculated vibrations are r²SCAN+rVV10's harmonic ones, of the whole molecule and of the surface's light atoms that it engages. A small imaginary one counts as real, and any under 50 cm⁻¹ is raised to that. Estimated vibrations come from a rule of ours, which turns a gas's rigid motions into soft vibrations and is fitted to calculated ones, so their prefactors are only typical ones. On 919 calculated states, most of them outside that fit, it misses the free energy's thermal part by 12% on average (about 13-fold in a rate at 280 °C), and by far more with bulky ligands, so it's shifted to match a like calculated state where there is one. For a bulky precursor that is bonded or reacting on an insulator's layer, that shift instead comes from fits of ours to how tightly its structure is held, made on about 4,000 calculated states. With each face left out in turn, they miss those states' thermal part by 5% on average (about threefold in a rate at 250 °C). They're less sure in the most crowded states, and at a top that is no saddle. Every site is taken to cover 0.2 nm², to match the calculated one, to ignore its neighbours and to trap each molecule that strikes it while it's empty. Desorption follows from that by detailed balance. “At once” marks a constant over kT/h, about 10¹³ s⁻¹, where this theory fails and no spread is given. A reaction's rate is how fast an unreacted site is converted for good, if that were its only reaction. A product can fall back until its by-product leaves, or until a further step uses it up, which is assumed to take a second. Only the time that a site spends unreacted is counted, so a rate can exceed that step's. A reaction with no barrier, whose product lies below the bound molecule, is taken straight from the gas, with no wait as that molecule, so its rate is an upper limit. A layer's group that leaves as a molecule counts as lost only once it's in the gas. The rate includes the wait for a molecule, so it can't exceed the collisions, and methods that all reach that limit may still differ on the barrier. Tunnelling, other conformers and a weakly bound molecule's free gliding are left out, so the spread isn't the whole error. These are single steps on an ideal face, and not rates of growth.", "celsius": [150, 250, 350], "pressures_Pa": {"precursor": 10, "inhibitor": 100, "co-reactant": 100}}, "surfaces": {"oxidised Mo": {"is": "amorphous MoO₃ with 4.1 OH per nm² (a model of molybdenum's native oxide)", "note": "This is one patch of 1.5 nm² of one glass, whose sites differ from each other and from other patches'. It has a hollow about 5 Å deep. All of its Mo is Mo(VI), where a real native oxide has lower oxides and the metal beneath it, which can take or give electrons.", "slab's_band_edges_from_the_vacuum_eV": {"r²SCAN+rVV10": {"highest_filled": -8.36, "lowest_empty": -6.07}, "HSE06-D3(BJ)": {"highest_filled": -9.15, "lowest_empty": -5.84}}}, "HfO₂": {"is": "amorphous HfO₂ with 6.7 OH per nm²", "note": "This is one patch of 1.2 nm² of one glass, whose sites differ from each other and from other patches'.", "slab's_band_edges_from_the_vacuum_eV": {"r²SCAN+rVV10": {"highest_filled": -5.69, "lowest_empty": -1.4}, "HSE06-D3(BJ)": {"highest_filled": -6.39, "lowest_empty": -1.07}}}}, "precursor_on_the_clean_surfaces": {"oxidised Mo": {"cell": "1.46 nm², 105 atoms before the gas, 1×1 k-points and 540 eV", "doubts": ["Some of these results are doubtful; see the notes after them."], "whole_molecule": {"held_by": "1 bond between its Hf and the face's O", "shortest_distances_Å": {"its Hf to the face's O": 2.19}, "its_most_stretched_bond": "Hf–N, by 6%", "bader_charge_of_the_bound_molecule_e": 0.98, "binding_energy_eV": {"r²SCAN+rVV10": -2.2, "rev-vdW-DF2": -1.82, "optB88-vdW": -2.25, "HSE06-D3(BJ)": -2.16, "spread": "0.43 eV (20%)"}, "vibrations": "calculated", "desorption": {"log10_rate_constant_per_second": {"r²SCAN+rVV10": [-4.3, 0.5, 3.7], "rev-vdW-DF2": [0.3, 4.1, 6.7], "optB88-vdW": [-4.8, 0.0, 3.3], "HSE06-D3(BJ)": [-3.8, 0.8, 4.0], "spread": [5.1, 4.1, 3.4]}}}, "fastest_reaction_by_r²SCAN+rVV10_at_250_C": {"equation": "O–H* + Hf(NMe₂)₄ → O–Hf(NMe₂)₃* + HNMe₂", "doubts": ["Some of these results are doubtful; see the notes after them."], "sort": "exchange of its NMe₂ with the face's O–H", "the_same_with_the_product_settled_to_a_lower_form_which_the_rates_do_not_use_eV": {"r²SCAN+rVV10": -2.25, "rev-vdW-DF2": -1.8, "optB88-vdW": -2.04, "HSE06-D3(BJ)": -2.1, "spread": "0.45 eV (20%)"}, "desorption_barrier_of_the_by_product_eV": {"r²SCAN+rVV10": 1.45, "rev-vdW-DF2": 1.23, "optB88-vdW": 1.42, "HSE06-D3(BJ)": 1.31, "spread": "0.22 eV (15%)"}, "vibrations": "calculated", "notes_on_the_results": {"doubts": ["No barrier was found on the path to its product, so its rate is an upper limit."]}}, "other_reactions": [{"equation": "Hf(NMe₂)₄ → Hf(NMe₂)₃* + NMe₂*", "doubts": ["Some of these results are doubtful; see the notes after them."], "r²SCAN+rVV10": {"reaction_energy_eV": -3.2}, "notes_on_the_results": {"doubts": ["Its top is a constrained structure, and no saddle.", "On its path the molecule comes near its periodic image, so the values include that contact."]}}], "notes_on_the_results": {"doubts": ["In r²SCAN+rVV10 both the bound molecule and the face have gained spin, so an electron has probably moved between them, and the binding includes that.", "D3's coefficients for Mo switch near these structures, by a step of about 0.17 eV for each such atom, so HSE06-D3(BJ)'s values are less sure."]}}, "HfO₂": {"cell": "1.19 nm², 105 atoms before the gas, 1×1 k-points and 540 eV", "doubts": ["Some of these results are doubtful; see the notes after them."], "whole_molecule": {"held_by": "1 bond between its Hf and the face's O, 1 bond between its N and the face's Hf and 1 hydrogen bond between its N and the face's H", "shortest_distances_Å": {"its Hf to the face's O": 2.13, "its N to the face's Hf": 2.33, "its N to the face's H": 1.88}, "its_most_stretched_bond": "Hf–N, by 11%", "bader_charge_of_the_bound_molecule_e": 0.07, "binding_energy_eV": {"r²SCAN+rVV10": -2.19, "rev-vdW-DF2": -1.83, "optB88-vdW": -2.14, "HSE06-D3(BJ)": -2.18, "ωB97M-V": -2.24, "spread": "0.41 eV (19%)"}, "vibrations": "calculated", "desorption": {"log10_rate_constant_per_second": {"r²SCAN+rVV10": [-2.5, 2.2, 5.5], "rev-vdW-DF2": [1.7, 5.7, 8.3], "optB88-vdW": [2.7, 5.9], "HSE06-D3(BJ)": [-2.4, 2.3, 5.5], "ωB97M-V": [-3.2, 1.7, 5.0]}}}, "fastest_reaction_by_r²SCAN+rVV10_at_250_C": {"equation": "O–H* + Hf(NMe₂)₄ → O–Hf(NMe₂)₃* + HNMe₂", "doubts": ["Some of these results are doubtful; see the notes after them."], "sort": "exchange of its NMe₂ with the face's O–H", "lengths_at_its_top_Å": {"O–H, parting": 1.1, "H–N, forming": 1.5, "Hf–O, forming": 2.56}, "desorption_barrier_of_the_by_product_eV": {"r²SCAN+rVV10": 1.08, "rev-vdW-DF2": 0.94, "optB88-vdW": 1.08, "HSE06-D3(BJ)": 0.92, "ωB97M-V": 1.17, "spread": "0.25 eV (23%)"}, "vibrations": "calculated and estimated", "notes_on_the_results": {"doubts": ["Another proposed path, which might be lower, came to nothing in DFT."]}}, "other_reactions": [{"equation": "Hf(NMe₂)₄ → HfC₈H₂₄N₄(H)*, with what it took from the face in brackets", "no_result": "DFT followed it, but its top, its product or its rate was unsound, so its values are left out. As calculated it wasn't clearly faster than those that are given, though it might be."}, {"equation": "Hf(NMe₂)₄ → Hf(NMe₂)₃* + NMe₂*", "no_result": "DFT followed it, but its top, its product or its rate was unsound, so its values are left out. As calculated it wasn't clearly faster than those that are given, though it might be."}], "notes_on_the_results": {"doubts": ["The face has rearranged under the bound molecule, in that 1 of its Hf–O bonds parted. The binding includes that, and no barrier to it was searched for."]}}}, "inhibitor_on_the_clean_surfaces": {"oxidised Mo": {"cell": "1.46 nm², 105 atoms before the gas, 1×1 k-points and 540 eV", "doubts": ["Some of these results are doubtful; see the notes after them."], "whole_molecule": {"held_by": "2 hydrogen bonds between its O and the face's H and 2 hydrogen bonds between its H and the face's O", "shortest_distances_Å": {"its O to the face's H": 1.52, "its H to the face's O": 1.87}, "bader_charge_of_the_bound_molecule_e": 0.09, "binding_energy_eV": {"r²SCAN+rVV10": -1.81, "rev-vdW-DF2": -1.67, "optB88-vdW": -1.88, "HSE06-D3(BJ)": -1.7, "ωB97M-V": -1.63, "spread": "0.25 eV (14%)"}, "vibrations": "calculated", "desorption": {"log10_prefactor_per_second_at_250_C": 20.1, "log10_rate_constant_per_second": {"r²SCAN+rVV10": [-0.6, 3.4, 6.0], "rev-vdW-DF2": [1.1, 4.8, 7.2], "optB88-vdW": [-1.4, 2.7, 5.5], "HSE06-D3(BJ)": [0.7, 4.4, 6.9], "ωB97M-V": [5.2, 7.6]}}}, "fastest_reaction_by_r²SCAN+rVV10_at_250_C": {"equation": "OH* + BuPO₃H₂ → O₂P(OH)Bu* + H₂O", "doubts": ["Some of these results are doubtful; see the notes after them."], "sort": "condensation of its O–H with the face's O–H group", "the_same_with_the_product_settled_to_a_lower_form_which_the_rates_do_not_use_eV": {"r²SCAN+rVV10": -0.47, "rev-vdW-DF2": -0.37, "optB88-vdW": -0.59, "HSE06-D3(BJ)": -0.57, "ωB97M-V": -0.56, "spread": "0.22 eV (47%)"}, "vibrations": "calculated", "notes_on_the_results": {"doubts": ["No barrier was found on the path to its product.", "Its path starts from a shallow minimum 0.39 eV above the bound molecule in r²SCAN+rVV10, so a molecule that has settled needs at least that much.", "Its rate has the by-product leave before the product takes its settled form, which has more bonds to the face. If the two go together, the reaction may last more readily than its rate says, by up to 2.0 decades in r²SCAN+rVV10 at 250 °C."]}}, "other_reactions": [{"equation": "BuPO₃H₂ → O₂P(OH)Bu* + H*, by O–H scission", "doubts": ["Some of these results are doubtful; see the notes after them."], "notes_on_the_results": {"doubts": ["No barrier was found.", "At 250 °C its product mostly falls back.", "Its path starts from a shallow minimum 0.38 eV above the bound molecule in r²SCAN+rVV10, so a molecule that has settled needs at least that much."]}}], "notes_on_the_results": {"doubts": ["D3's coefficients for Mo switch near these structures, by a step of about 0.17 eV for each such atom, so HSE06-D3(BJ)'s values are less sure."]}}, "HfO₂": {"cell": "1.19 nm², 105 atoms before the gas, 1×1 k-points and 540 eV", "whole_molecule": {"held_by": "1 bond between its O and the face's Hf and 2 hydrogen bonds between its H and the face's O", "shortest_distances_Å": {"its O to the face's Hf": 2.17, "its H to the face's O": 1.44}, "its_most_stretched_bond": "O–H, by 10%", "bader_charge_of_the_bound_molecule_e": -0.06, "binding_energy_eV": {"r²SCAN+rVV10": -2.2, "rev-vdW-DF2": -1.91, "optB88-vdW": -2.15, "HSE06-D3(BJ)": -2.32, "ωB97M-V": -2.15, "spread": "0.41 eV (19%)"}, "vibrations": "calculated", "desorption": {"log10_prefactor_per_second_at_250_C": 20.8, "log10_rate_constant_per_second": {"r²SCAN+rVV10": [-5.4, -0.3, 3.0], "rev-vdW-DF2": [2.5, 5.4], "optB88-vdW": [-4.8, 0.1, 3.4], "HSE06-D3(BJ)": [-6.8, -1.5, 2.1], "ωB97M-V": [-4.7, 0.2, 3.5]}}}, "fastest_reaction_by_r²SCAN+rVV10_at_250_C": {"equation": "OH* + BuPO₃H₂ → O₂P(OH)Bu* + H₂O", "doubts": ["Some of these results are doubtful; see the notes after them."], "sort": "condensation of its O–H with the face's O–H group", "lengths_at_its_top_Å": {"O–H, parting": 1.61, "H–O, forming": 0.99, "Hf–O, forming": 2.83}, "vibrations": "calculated and estimated", "log10_prefactor_per_second_at_250_C": 12.7, "notes_on_the_results": {"doubts": ["Another proposed path, which might be lower, came to nothing in DFT.", "One of its bonds parts where no saddle was located, so its saddle is that of another stage."]}}, "other_reactions": [{"equation": "BuPO₃H₂ → PC₄H₁₀O₃* + H*", "notes_on_the_results": {"doubts": ["No barrier was found."]}}, {"equation": "BuPO₃H₂ → O₂P(OH)Bu* + H*, by O–H scission", "doubts": ["Some of these results are doubtful; see the notes after them."], "notes_on_the_results": {"doubts": ["At 250 °C its product mostly falls back.", "Another proposed path, which might be lower, came to nothing in DFT."]}}]}}, "inhibitor_layers": {"oxidised Mo": {"form": "a layer of PC₄H₁₀O₃ from BuPO₃H₂, held by O–Mo bonds, in place of some of the face's OH (BuPO₃H₂ + OH* → PC₄H₁₀O₃* + H₂O)", "doubts": ["Some of these results are doubtful; see the notes after them."], "molecules_in_the_cell": 5, "molecules_per_nm2": 3.4, "height_Å": 4.7, "bonds_to_the_face": {"O–Mo": {"for_each_molecule": 1.4, "mean_Å": 2.04}, "P–Mo": {"for_each_molecule": 0.2, "mean_Å": 2.72}}, "hydrogen_bonds": {"its O–H to the face's O": {"for_each_molecule": 0.8, "mean_Å": 1.68}}, "share_of_the_face_hidden_from_above": 0.94, "widest_opening_from_above_Å": 1.7, "widest_opening_with_one_missing_Å": 2.6, "energy_of_adding_the_first_eV": {"r²SCAN+rVV10": -0.98, "rev-vdW-DF2": -0.87, "optB88-vdW": -1.01, "HSE06-D3(BJ)": -1.05, "ωB97M-V": -0.83, "spread": "0.22 eV (22%)"}, "loss_by_heat": {"equation": "BuPO₃H₂* → BuPO₃H₂", "doubts": ["Its energy is taken to rise all the way to its products, with no transition state.", "Some of these results are doubtful; see the notes after them."], "reaction_energy_with_the_by_product_in_the_gas_eV": {"r²SCAN+rVV10": 2.48, "rev-vdW-DF2": 2.17, "optB88-vdW": 2.41, "HSE06-D3(BJ)": 2.1, "ωB97M-V": 2.35, "spread": "0.38 eV (15%)"}, "vibrations": "calculated", "notes_on_the_results": {"doubts": ["No sound path was joined for this desorption, so a barrier above its products isn't ruled out.", "D3's coefficients for Mo switch near these structures, by a step of about 0.18 eV for each such atom, so HSE06-D3(BJ)'s values are less sure.", "The layer is crowded, in that its weakest molecule gains 0.4 eV less than a lone one in r²SCAN+rVV10. Any one molecule's loss can relieve that, so a fast loss may only thin the layer."]}}, "loss_by_H₂O": {"equation": "C₄H₁₀O₃P* + H₂O → BuPO₃H₂ + OH*", "doubts": ["An estimate of a top's vibrations is raised by 0.18 eV at 500 K, which is the median excess of the calculated ones in like losses.", "Some of these results are doubtful; see the notes after them."], "reaction_energy_with_the_by_product_in_the_gas_eV": {"r²SCAN+rVV10": 1.08, "rev-vdW-DF2": 0.98, "optB88-vdW": 1.27, "HSE06-D3(BJ)": 1.27, "ωB97M-V": 1.14, "spread": "0.29 eV (27%)"}, "vibrations": "calculated and estimated", "notes_on_the_results": {"doubts": ["A constrained structure stands in for its transition state, so its rate is rough.", "D3's coefficients for Mo switch near these structures, by a step of about 0.18 eV for each such atom, so HSE06-D3(BJ)'s values are less sure.", "The layer is crowded, in that its weakest molecule gains 0.4 eV less than a lone one in r²SCAN+rVV10. Any one molecule's loss can relieve that, so a fast loss may only thin the layer."]}}, "notes_on_the_results": {"doubts": ["A proton moved as the first molecule relaxed, so that its energy is that of PC₄H₁₁O₃, and not quite its equation's.", "Its first molecule's energy is -0.97 eV in r²SCAN+rVV10, where the separate calculation of its reactions on the clean face gave -0.24, at another site or in another pose or cell.", "D3's coefficients for Mo switch near these structures, by a step of about 0.18 eV for each such atom, so HSE06-D3(BJ)'s values are less sure."]}}, "HfO₂": {"form": "a layer of PC₄H₁₀O₃ from BuPO₃H₂, held by O–Hf bonds, in place of some of the face's OH (BuPO₃H₂ + OH* → PC₄H₁₀O₃* + H₂O)", "doubts": ["Some of these results are doubtful; see the notes after them."], "molecules_in_the_cell": 4, "molecules_per_nm2": 3.3, "height_Å": 5.4, "bonds_to_the_face": {"O–Hf": {"for_each_molecule": 2.0, "mean_Å": 2.19}}, "hydrogen_bonds": {"the face's O–H to its O": {"for_each_molecule": 0.5, "mean_Å": 2.08}, "its O–H to the face's O": {"for_each_molecule": 0.5, "mean_Å": 1.73}}, "share_of_the_face_hidden_from_above": 0.93, "widest_opening_with_one_missing_Å": 3.3, "face's_protons_left_in_the_cell": {"O–H": 4}, "energy_of_adding_the_first_eV": {"r²SCAN+rVV10": -2.15, "rev-vdW-DF2": -1.81, "optB88-vdW": -2.03, "HSE06-D3(BJ)": -2.25, "ωB97M-V": -2.28, "spread": "0.47 eV (22%)"}, "loss_by_heat": {"equation": "C₄H₁₀O₃P* + H* → BuPO₃H₂", "doubts": ["Some of these results are doubtful; see the notes after them."], "note": "In r²SCAN+rVV10 its top is crossed far faster than this, and the rate is set by the escape of what leaves.", "reaction_energy_with_the_by_product_in_the_gas_eV": {"r²SCAN+rVV10": 4.0, "rev-vdW-DF2": 3.52, "optB88-vdW": 3.91, "HSE06-D3(BJ)": 4.0, "ωB97M-V": 4.18, "spread": "0.66 eV (16%)"}, "vibrations": "calculated and estimated", "notes_on_the_results": {"doubts": ["Its top has no imaginary vibration among the atoms that were moved, so it's very flat, or needs more of the face to move.", "The layer is crowded, in that its weakest molecule gains up to 0.8 eV less than a lone one in r²SCAN+rVV10. Any one molecule's loss can relieve that, so a fast loss may only thin the layer."]}}, "loss_by_H₂O": {"equation": "C₄H₁₀O₃P* + H₂O → BuPO₃H₂ + OH*", "doubts": ["Some of these results are doubtful; see the notes after them."], "note": "In r²SCAN+rVV10 its top is crossed far faster than this, and the rate is set by the escape of what leaves.", "reaction_energy_with_the_by_product_adsorbed_eV": {"rev-vdW-DF2": 0.0, "optB88-vdW": -0.08, "HSE06-D3(BJ)": 0.04, "ωB97M-V": -0.06}, "reaction_energy_with_the_by_product_in_the_gas_eV": {"r²SCAN+rVV10": 2.16, "rev-vdW-DF2": 1.96, "optB88-vdW": 2.25, "HSE06-D3(BJ)": 2.34, "ωB97M-V": 2.32, "spread": "0.38 eV (18%)"}, "vibrations": "calculated", "notes_on_the_results": {"doubts": ["Its saddle is very loose, or another motion's.", "This is of H₂O's binding. The face has rearranged under the bound molecule, in that 1 of its Hf–O bonds parted. The binding includes that, and no barrier to it was searched for.", "The layer is crowded, in that its weakest molecule gains up to 0.8 eV less than a lone one in r²SCAN+rVV10. Any one molecule's loss can relieve that, so a fast loss may only thin the layer."]}}, "notes_on_the_results": {"doubts": ["A proton moved as the first molecule relaxed, so that its energy is that of PC₄H₉O₃, and not quite its equation's.", "Its first molecule's energy is -2.15 eV in r²SCAN+rVV10, where the separate calculation of its reactions on the clean face gave -1.65, at another site or in another pose or cell."]}}}, "precursor_on_a_full_layer": {"oxidised Mo": {"note": "These take the layer as given, though r²SCAN+rVV10 doesn't show it to stay at 350 °C.", "cell": "1.46 nm², with 185 atoms in the slab and its layer, 1×1 k-points and a cutoff of 540 eV", "doubts": ["Some of these results are doubtful; see the notes after them."], "not_searched": ["The layer leaves no site for exchange of its NMe₂ with the face's O–H."], "whole_molecule": {"held_by": "bonding of its Hf to an inhibitor's O", "shortest_distances_Å": {"its Hf to an inhibitor's O": 2.13}, "height_of_its_Hf_above_the_undisturbed_layer's_highest_heavy_atom_Å": -1.0, "bader_charge_of_the_bound_molecule_e": 0.84, "binding_energy_eV": {"r²SCAN+rVV10": -1.4, "rev-vdW-DF2": -1.02, "optB88-vdW": -1.52, "HSE06-D3(BJ)": -1.19, "spread": "0.50 eV (36%)"}, "vibrations": "estimated", "desorption": {"log10_prefactor_per_second_at_250_C": 21.9, "log10_rate_constant_per_second": {"r²SCAN+rVV10": [7.1, 10.0, 11.9], "rev-vdW-DF2": [11.6, "at once", "at once"], "optB88-vdW": [5.7, 8.8, 10.9], "HSE06-D3(BJ)": [9.6, 12.0, "at once"], "spread": [5.9, null, null]}}}, "fastest_reaction_by_r²SCAN+rVV10_at_250_C": {"equation": "[C₄H₉O₃P]H* + Hf(NMe₂)₄ → [C₄H₉O₃P]Hf(NMe₂)₃* + HNMe₂, where the inhibitor's group is in square brackets", "doubts": ["Some of these results are doubtful; see the notes after them."], "sort": "an attack at the inhibitor's own O–H", "reaction_energy_with_the_by_product_in_the_gas_eV": {"r²SCAN+rVV10": -1.87, "rev-vdW-DF2": -1.79, "optB88-vdW": -2.14, "HSE06-D3(BJ)": -1.89, "spread": "0.35 eV (19%)"}, "desorption_barrier_of_the_by_product_eV": {"r²SCAN+rVV10": 0.91, "rev-vdW-DF2": 0.7, "optB88-vdW": 0.9, "HSE06-D3(BJ)": 0.63, "spread": "0.28 eV (31%)"}, "vibrations": "estimated", "notes_on_the_results": {"doubts": ["No barrier was found on the path to its product, so its rate is an upper limit.", "That nothing hinders its way from the gas is the learned potential's finding alone.", "Its product's acid group has another O that could also bond to the Hf. That chelate wasn't searched for, and may be lower.", "Other bonds changed too, or an inhibitor was pushed up, and the energies include that."]}}, "other_reactions": [{"equation": "Hf(NMe₂)₄ → Hf(NMe₂)₃* + NMe₂*", "doubts": ["Some of these results are doubtful; see the notes after them."], "notes_on_the_results": {"doubts": ["No path was found.", "The potential's only paths drew an inhibitor or the face's own atom out through the layer, bonded two inhibitors, or moved a ligand within the precursor."]}}], "notes_on_the_results": {"doubts": ["A proton of the surface has already moved in the bound state, from which no path was searched, so a barrier from it is an upper limit, and a rate that waits on it a lower one.", "Other bonds changed too, or an inhibitor was pushed up, and the energies include that.", "D3's coefficients for Mo switch near these structures, by a step of about 0.18 eV for each such atom, so HSE06-D3(BJ)'s values are less sure."]}}, "HfO₂": {"cell": "1.19 nm², with 169 atoms in the slab and its layer, 1×1 k-points and a cutoff of 540 eV", "not_searched": ["The clean face's reaction Hf(NMe₂)₄ → Hf(NMe₂)₃* + NMe₂* wasn't searched here."], "whole_molecule": {"held_by": "no bond or hydrogen bond, going by distances", "shortest_distances_Å": {"its Hf to an inhibitor's H": 3.25}, "height_of_its_Hf_above_the_undisturbed_layer's_highest_heavy_atom_Å": 2.3, "bader_charge_of_the_bound_molecule_e": 0.03, "binding_energy_eV": {"r²SCAN+rVV10": -0.78, "rev-vdW-DF2": -0.69, "optB88-vdW": -1.05, "HSE06-D3(BJ)": -0.8, "ωB97M-V": -0.87, "spread": "0.36 eV (46%)"}, "vibrations": "estimated", "desorption": {"log10_prefactor_per_second_at_250_C": 19.1, "log10_rate_constant_per_second": {"r²SCAN+rVV10": [11.1, 12.6, "at once"], "rev-vdW-DF2": [12.2, "at once", "at once"], "optB88-vdW": [7.9, 10.1, 11.5], "HSE06-D3(BJ)": [10.9, 12.5, "at once"], "ωB97M-V": [10.0, 11.8, 12.9], "spread": [4.3, null, null]}}}, "other_reactions": [{"equation": "Hf(NMe₂)₄ → HfC₈H₂₄N₄(H)*, with what it took from the face in brackets", "doubts": ["Some of these results are doubtful; see the notes after them."], "r²SCAN+rVV10": {"reaction_energy_eV": 0.15}, "notes_on_the_results": {"doubts": ["At 250 °C its product mostly falls back.", "Its saddle wasn't followed down to the reactants and the products.", "Its product has a HfC₈H₂₅N₄ with no bond to the face or the layer. Whether that would stay wasn't calculated."]}}]}}, "precursor_on_a_layer_with_one_molecule_missing": {"oxidised Mo": {"note": "These take the layer as given, though r²SCAN+rVV10 doesn't show it to stay at 350 °C.", "cell": "1.46 nm², with 169 atoms in the slab and its layer, 1×1 k-points and a cutoff of 540 eV", "doubts": ["Some of these results are doubtful; see the notes after them."], "whole_molecule": {"held_by": "bonding of its Hf to an inhibitor's O", "shortest_distances_Å": {"its Hf to an inhibitor's O": 2.11}, "height_of_its_Hf_above_the_undisturbed_layer's_highest_heavy_atom_Å": 0.7, "bader_charge_of_the_bound_molecule_e": 0.95, "binding_energy_eV": {"r²SCAN+rVV10": -1.95, "rev-vdW-DF2": -1.58, "optB88-vdW": -2.08}, "vibrations": "estimated", "desorption": {"log10_prefactor_per_second_at_250_C": 22.0, "log10_rate_constant_per_second": {"r²SCAN+rVV10": [-0.3, 4.0, 6.8], "rev-vdW-DF2": [4.0, 7.5, 9.8], "optB88-vdW": [2.7, 5.7], "HSE06-D3(BJ)": [3.8, 7.3, 9.6]}}}, "fastest_reaction_by_r²SCAN+rVV10_at_250_C": {"equation": "O–H* + Hf(NMe₂)₄ → O–Hf(NMe₂)₃* + HNMe₂", "doubts": ["Some of these results are doubtful; see the notes after them."], "sort": "exchange of its NMe₂ with the face's O–H", "reaction_energy_with_the_by_product_in_the_gas_eV": {"r²SCAN+rVV10": -2.04, "rev-vdW-DF2": -1.56, "optB88-vdW": -2.02, "HSE06-D3(BJ)": -1.98, "spread": "0.48 eV (24%)"}, "vibrations": "estimated", "notes_on_the_results": {"doubts": ["No barrier was found on the path to its product, so its rate is an upper limit.", "That nothing hinders its way from the gas is the learned potential's finding alone.", "The search met a form of the layer that lies 0.31 eV below the one that it was given, and its energies count from that.", "Other bonds changed too, or an inhibitor was pushed up, and the energies include that."]}}, "other_reactions": [{"doubts": ["Its top is a structure with a sum of its reacting bonds' lengths held where, in DFT's own scan along that, the force on its spring changed sign.", "Some of these results are doubtful; see the notes after them."], "notes_on_the_results": {"doubts": ["Its top is a constrained structure, and no saddle.", "The search met a form of the layer that lies 0.31 eV below the one that it was given, and its energies count from that.", "Other bonds changed too, or an inhibitor was pushed up, and the energies include that."]}}], "notes_on_the_results": {"doubts": ["The search met a form of the layer that lies 0.42 eV below the one that it was given, and its energies count from that.", "D3's coefficients for Mo switch near these structures, by a step of about 0.18 eV for each such atom, so HSE06-D3(BJ)'s values are less sure."]}}, "HfO₂": {"cell": "1.19 nm², with 153 atoms in the slab and its layer, 1×1 k-points and a cutoff of 540 eV", "not_searched": ["The clean face's reaction Hf(NMe₂)₄ → Hf(NMe₂)₃* + NMe₂* wasn't searched here."], "whole_molecule": {"held_by": "hydrogen bonding of its N to an inhibitor's H", "shortest_distances_Å": {"its N to an inhibitor's H": 1.78}, "height_of_its_Hf_above_the_undisturbed_layer's_highest_heavy_atom_Å": -0.7, "bader_charge_of_the_bound_molecule_e": 0.08, "binding_energy_eV": {"r²SCAN+rVV10": -1.02, "rev-vdW-DF2": -0.86, "optB88-vdW": -1.27, "HSE06-D3(BJ)": -1.09, "ωB97M-V": -1.07, "spread": "0.41 eV (40%)"}, "vibrations": "estimated", "desorption": {"log10_prefactor_per_second_at_250_C": 19.1, "log10_rate_constant_per_second": {"r²SCAN+rVV10": [6.9, 9.3, 10.8], "rev-vdW-DF2": [8.8, 10.8, 12.1], "optB88-vdW": [3.9, 6.9, 8.8], "HSE06-D3(BJ)": [6.1, 8.6, 10.3], "ωB97M-V": [6.3, 8.8, 10.4], "spread": [4.9, 3.9, 3.3]}}}, "fastest_reaction_by_r²SCAN+rVV10_at_250_C": {"equation": "O–H* + Hf(NMe₂)₄ → O–Hf(NMe₂)₃* + HNMe₂, where the product has changes beyond this equation (1 more N–H bond formed with the surface's H)", "doubts": ["Some of these results are doubtful; see the notes after them."], "sort": "exchange of its NMe₂ with the face's O–H", "lengths_at_its_top_Å": {"O–H, parting": 1.19, "H–N, forming": 1.33, "Hf–O, forming": 3.29}, "reaction_energy_with_the_by_product_in_the_gas_eV": {"r²SCAN+rVV10": -2.6, "rev-vdW-DF2": -2.26, "optB88-vdW": -2.66, "HSE06-D3(BJ)": -2.59, "ωB97M-V": -2.87, "spread": "0.61 eV (23%)"}, "vibrations": "calculated and estimated", "log10_prefactor_per_second_at_250_C": 8.6, "notes_on_the_results": {"doubts": ["Other bonds changed too, or an inhibitor was pushed up, and the energies include that."]}}, "other_reactions": [{"equation": "Hf(NMe₂)₄ → its products* (H–N formed)", "doubts": ["Some of these results are doubtful; see the notes after them."], "notes_on_the_results": {"doubts": ["No barrier was found.", "At 250 °C its product mostly falls back.", "That nothing hinders its way from the gas is the learned potential's finding alone.", "Other bonds changed too, or an inhibitor was pushed up, and the energies include that."]}}]}}, "comparison": {"about": "These are calculated steps on ideal slabs, and no forecast of whether or where a film grows, even where the methods agree. A rule that we built on such steps called 22 of 50 published cases of selective deposition rightly (44%), where always saying “no selectivity” gets 25. What follows comes from the same states as the rates above. The precursor's uptake is how often an empty site gains it for at least a second. Where the bound molecule stays that long, every collision is assumed to count, less any that a calculated saddle before that state turns back. Otherwise it's the collisions times the chance of its likeliest reaction that leaves its central atom there. It has a range where a product can fall back or carry that atom off, or where the whole molecule, if it ignored its neighbours, would fill most sites but leaves within a second, as the further step that uses that state up takes a second or no time. Where r²SCAN+rVV10 has a by-product leave within that second, its calculated exit is the further step, and gives no range. By our own criterion the inhibitor stays where a lone molecule takes the layer's form within 100 s at 100 Pa, and then can't return to the gas within a second. A form that loses an H to a metal, or an acidic one to a bare metallic nitride's N or a metal's adsorbed O (whose hop to the metal is assumed), stays instead unless it's over 0.2 eV uphill in free energy, with that H adsorbed or gone as H₂ at 0.1 Pa, and always where we lack the H's energy. The layer is then taken to be complete, unless heat removes one of its molecules, or takes one over the top of a scission on a metal (other than a β hydrogen's), within a second, which may only thin it, and the precursor then has no rate. Nor has it where a form that wouldn't last crosses such a top, or loses one of two fragments other than H, sooner than it returns to the gas. Otherwise, where no form stays the surface is taken to be clean, though a few molecules may still break there, and where only another form does, whose layer wasn't calculated, the precursor has no rate. A layer is full by our own cut-off on what a further molecule gains, and a missing molecule's site is as it was before the inhibitor came. Further bonds, cross-links and reactions of a molecule's leftover ligands are left out, and only a few sorts of loss were searched. A form that has given off a by-product is assumed not to return, though on a hydroxylated oxide it might, by taking a neighbouring OH's proton.", "the_inhibitor's_fate": {"oxidised Mo": {"r²SCAN+rVV10": ["stays", "stays", "thins or decomposes"], "rev-vdW-DF2": ["stays", "stays", "thins or decomposes"], "optB88-vdW": ["stays", "stays", "thins or decomposes"], "HSE06-D3(BJ)": ["stays", "thins or decomposes", "thins or decomposes"], "ωB97M-V": ["stays", "stays", "thins or decomposes"]}, "HfO₂": {"r²SCAN+rVV10": ["stays", "stays", "stays"], "rev-vdW-DF2": ["stays", "stays", "stays"], "optB88-vdW": ["stays", "stays", "stays"], "HSE06-D3(BJ)": ["stays", "stays", "stays"], "ωB97M-V": ["stays", "stays", "stays"]}}, "log10_of_the_precursor's_uptake_on_oxidised Mo_over_that_on_HfO₂": {"without the inhibitor": {"r²SCAN+rVV10": [0.0, 0.0, 0.0], "rev-vdW-DF2": [0.0, 0.0], "optB88-vdW": [0.0, 0.0, 0.0], "HSE06-D3(BJ)": [0.0, 0.0, 0.0]}}, "at_250_C": {"the inhibitor": "By r²SCAN+rVV10, on oxidised Mo the inhibitor stays, and on HfO₂ it stays. On oxidised Mo heat removes a better-held molecule of the layer in very roughly 10^3 s (BuPO₃H₂* → BuPO₃H₂, +2.5 eV), which may only thin it, as it's crowded. What that leaves can differ from the calculated gap. On HfO₂ one more molecule would still lower the free energy, by up to 0.8 eV, so a real layer may be denser, and may block better. By HSE06-D3(BJ), on oxidised Mo it thins or decomposes. The film's own surface is like HfO₂, so in this model further doses of the inhibitor would fare on the film as they do there.", "without the inhibitor": "By r²SCAN+rVV10, on oxidised Mo the precursor is taken up by reacting (O–H* + Hf(NMe₂)₄ → O–Hf(NMe₂)₃* + HNMe₂), at about 10^4 s⁻¹. On oxidised Mo DFT didn't search for a barrier on the way to that path's start, so the rate may be too high. On HfO₂ the precursor is taken up by reacting (O–H* + Hf(NMe₂)₄ → O–Hf(NMe₂)₃* + HNMe₂), at about 10^4 s⁻¹. Its calculated uptake is within tenfold on the two by all 4 methods. It's over 1 s⁻¹ on both by all 4 methods."}}}